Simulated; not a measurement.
{"fragment": "MoO2Br2", "formula": "MoO2Br2", "covered_by": "Cl*, 10 in the cell, or 7.4 a nm²", "face": "Mo₃Si(110)", "about": "Part of a network of reactions for the thermal atomic layer deposition of Mo3Si on itself. The slab was cut from the crystal at rev-vdW-DF2's lattice (a = 4.891 Å), and is 6.7 Å thick, with its lowest 44% of atoms held and Si outermost. In rev-vdW-DF2 it had the lowest surface energy of 15 endings of 5 low-index faces that aren't polar, each in its smallest cell, at chemical potentials midway between those of the film's equilibria with its two neighbouring solids. In rev-vdW-DF2's tests of this slab with Cl, CO and an adatom, a finer k-mesh than the energies' moved an energy of adsorption by up to 0.008 eV (0.5%), a wider cell (where the site was the same) by 0.005 eV (0.3%), and more held layers by 0.05 eV (3.1%), where the percentages are of those energies' mean size.", "method": "Plane-wave PAW DFT in our DFT code. rev-vdW-DF2 made the structures and vibrations, from starts that learned potentials proposed, and r²SCAN+rVV10, optB88-vdW and RPBE are single points on those structures. optB88-vdW is close kin to rev-vdW-DF2, so their agreement shows little. RPBE has no dispersion, so it binds large fragments too weakly, to the slab and to each other. A star marks what is adsorbed. Energies are electronic, with no zero-point energy unless they say so. PET-MAD ran with D3 dispersion. The slab is Mo48Si24, with its lowest 32 atoms held, in a cell of 1.35 nm² by 25 Å, with a dipole correction. Its k-mesh is 2×2 shifted for structures and 3×3 shifted for energies, which are extrapolated from a Gaussian smearing of 0.2 eV. Each energy had a search for lower electronic states. rev-vdW-DF2's also tested for a magnet, and the other methods have spin only where it found one. In a bond or a structure the slab's atoms are marked (s) and the layer's (l), and z is from the slab's highest atom under the layer alone. Atoms count as bonded within 1.22 times the sum of their covalent radii plus 0.1 Å, and hollows of different stacking aren't told apart. Wavenumbers are with the slab held still, so by the reduced mass the stretch of a bond to one of its atoms is too low, by up to about half where that atom is much the lighter. The layer is held still too, so the stretch of a heavy atom's bond to one of its light atoms can be several times too low. The layer's copies are spectators, and whatever the equation names is added to them. Every structure has that same count, which stay whole on the slab but are arranged anew, and its energy is taken against the layer alone, as its own search arranged it, which needn't be the lowest way. What is added can squeeze the spectators into the rest of a small cell, which can cost more than on a wide face at this coverage. Only a metal atom that is added, bare or in a complex, may bond to spectators, and not if one of its ligands is their like. Any other bond to one counts as another species, and so as another step. Whether such a layer would form, or last at a process's temperature, isn't tested here.", "the_layer_alone_in_rev-vdW-DF2": {"copies_by_their_bonds": {"Cl to 1 Mo and 1 Si": 6, "Cl to 1 Mo": 2, "Cl to 1 Si": 2}}, "known_errors": ["Against 9 binding energies of H, O and small molecules on Ru, Rh and Ir, derived from measurements, the mean absolute error was 0.33 eV (29% of the mean size) in rev-vdW-DF2, 0.49 (43%) in r²SCAN+rVV10, 0.33 (29%) in optB88-vdW and 0.29 (25%) in RPBE. In rev-vdW-DF2, all of them were too strong. RPBE's error is mostly that of NH₃ and two alkanes, which it binds too weakly or not at all. In rev-vdW-DF2, 7 differences between them of over 0.2 eV (0.61 on average) were 25% off, and 100% had the right sign. So rev-vdW-DF2 missed our pass mark (0.2 eV and 25%, with differences under 50% off and 85% right in sign). Trends between faces are barely tested. No measured case had a halogen, a precursor or a large ligand, or was on Mo or a compound.", "In all 26 whole reactions that were checked against tabulated enthalpies (of metal halides, carbonyls and RuO₄), all four methods put the way from the gaseous precursor to the film too far uphill, by a mean 1.6 to 1.9 eV a molecule (47% to 57% of the mean size). Their spread doesn't show this error, and how it's shared among the steps is unknown.", "That check is of clean faces. Among spectators only two values were checked, water's binding among O on Ru and CO's barrier to burning among O on Rh (with 0.44 of a layer, against the measured 0.5), and the mean absolute error was 0.18 eV (20% of the mean size) in rev-vdW-DF2, 0.33 (37%) in r²SCAN+rVV10, 0.18 (21%) in optB88-vdW and 0.27 (30%) in RPBE. These are too few for a pass.", "A lower arrangement may exist. A fragment that is no step's reactant has seldom had such a start.", "Of 161 random states and tops on covered faces, a search twice as long from another seed found one lower by over 0.1 eV for 29 (18%), by 1.12 eV at most, and only a higher one for 25. It found one for 1 of the 2 that had none.", "In 14 random cases with no spin in the narrower cells, VASP's r²SCAN+rVV10 gave the saddles' heights over their two ends within 0.008 eV of this program's on average (1.0% of their mean size), and 0.04 eV at worst."], "search": "The learned potential PET-MAD relaxed 56 starts, and then 72 changes to the lowest. The starts brought the free molecule down onto the layer or into a hole in it, or took its poses from the clean face, so a lower form may lie behind a barrier. Another learned potential relaxed the lowest again. DFT relaxed 6 of the proposed structures.", "reaction": "MoO2Br2(g) → MoO2Br2*", "its_energy_eV": {"covered": {"rev-vdW-DF2": -1.29, "r²SCAN+rVV10": -1.49, "optB88-vdW": -1.46, "RPBE": 0.06, "range": "1.55 eV, 144% of their mean size (0.20 eV without RPBE)", "signs": "differ, but only by RPBE's"}, "clean": {"rev-vdW-DF2": -3.38, "r²SCAN+rVV10": -3.62, "optB88-vdW": -3.34, "RPBE": -1.33}}, "rise_from_the_clean_face_eV": {"rev-vdW-DF2": 2.09, "r²SCAN+rVV10": 2.13, "optB88-vdW": 1.88, "RPBE": 1.39, "range": "0.74 eV, 40% of their mean size (0.25 eV without RPBE)", "signs": "agree"}, "entrance": "PET-MAD pressed the molecule through the layer onto the slab and lifted it off in several ways, and DFT relaxed only the highest point of the lowest one or two, with the height of its centre held and springs that keep its bonds from stretching far, which can raise it. A point whose layer then moved by over 0.8 Å is passed over, so the easiest way in may be lower. It lay 2.6 Å from the slab, and at -0.11 eV against the free molecule in rev-vdW-DF2. So no clear barrier over the gas was seen, but the potential may hide one further in. The layer moved by up to 0.7 Å in that relaxation, so a point further in may lie higher.", "in_rev-vdW-DF2": {"bonded": "O to 1 Si; Mo to a spectator's Cl (×2)", "bonded_on_the_clean_face": "Mo to 3 Mo and 3 Si; Br to 1 Mo (×2); O to 1 Mo and 1 Si (×2)", "bonds_to_the_slab_Å": {"O4–Si(s)": [1.67]}, "own_bonds_Å": {"Mo1–Br2": 2.45, "Mo1–Br3": 2.42, "Mo1–O4": 1.87, "Mo1–O5": 1.67}, "bader_charge_e": -0.44, "bader_charges_e": {"Mo1": 2.17, "Br2": -0.35, "Br3": -0.34, "O4": -1.26, "O5": -0.66}, "work_function_eV": {"the_layer_alone": 5.65, "with_it": 5.76}, "to_the_nearest_spectators_Å": ["Mo1–Cl(l) 2.59", "Mo1–Cl(l) 2.97", "Br3–Cl(l) 3.49"], "structure_Å": "Mo1 0.00 0.00 3.26; Br2 1.97 0.51 4.63; Br3 -1.47 1.61 4.32; O4 -0.81 -0.02 1.58; O5 -0.48 -1.45 3.94; Si(s) -0.62 0.11 -0.08; Cl(l) 1.83 -1.05 1.76; Cl(l) 1.09 2.36 1.84; Cl(l) -3.40 2.31 1.49"}, "notes": ["MoO2Br2* is bound differently on the clean face (Mo to 3 Mo and 3 Si; Br to 1 Mo (×2); O to 1 Mo and 1 Si (×2)), so the two faces' values are of unlike states."], "doubts": ["Some of these results are doubtful; see the notes after them."], "notes_on_the_results": {"doubts": ["On PET-MAD 17 of 112 starts of MoO2Br2* on the clean face broke up, so it may split as it lands. Its state is only the lowest that stayed whole."]}, "run_times": ["a search for a fragment's layers with the learned potential PET-MAD (92 atoms): 3,029 s on 16 vCPUs (AMD EPYC).", "anneals by molecular dynamics, and relaxations with a learned potential, and not DFT (82 atoms): 42 s on one shared H100.", "relaxations with a learned potential, and not DFT, 2 runs (82 to 87 atoms): 2 s each on one shared H100.", "rev-vdW-DF2 relaxation of a slab in our DFT code, 11 runs (82 to 87 atoms): 51 to 391 s each on 16 vCPUs (AMD EPYC, Intel Xeon).", "rev-vdW-DF2 single point on a slab in our DFT code, with a search for lower electronic states, 6 runs (82 to 87 atoms): 22 to 552 s each on 16 vCPUs (AMD EPYC, Intel Xeon).", "a search for a fragment's poses with the learned potential PET-MAD (77 atoms): 1,383 s on 16 vCPUs (AMD EPYC).", "a search for a fragment's poses among spectators with the learned potential PET-MAD (87 atoms): 1,128 s on 16 vCPUs (Intel Xeon).", "r²SCAN+rVV10 single point on a slab in our DFT code, with a search for lower electronic states, 3 runs (82 to 87 atoms): 163 to 185 s each on 16 vCPUs (AMD EPYC).", "optB88-vdW single point on a slab in our DFT code, with a search for lower electronic states, 3 runs (82 to 87 atoms): 49 to 79 s each on 16 vCPUs (AMD EPYC).", "RPBE single point on a slab in our DFT code, with a search for lower electronic states, 3 runs (82 to 87 atoms): 44 to 75 s each on 16 vCPUs (AMD EPYC, Intel Xeon).", "rev-vdW-DF2 force constants of an adsorbate by finite differences in our DFT code (87 atoms): 490 s on 16 vCPUs (AMD EPYC).", "rev-vdW-DF2 relaxation with a molecule's height held in our DFT code, with the learned potential PET-MAD choosing the steps, 2 runs (87 atoms): 134 to 519 s each on 16 vCPUs (AMD EPYC, Intel Xeon)."]}